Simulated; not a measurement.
{"step": "MoO2F* → MoO2* + F*", "covered_by": "Si*, 19 in the cell, or 16.9 a nm²", "face": "Mo(110)", "about": "Part of a network of reactions for the thermal atomic layer deposition of Mo on itself. The slab was cut from the crystal at rev-vdW-DF2's lattice (a = 3.149 Å), and is 6.7 Å thick, with its lowest 50% of atoms held. In rev-vdW-DF2's tests of this slab with Cl, CO and an adatom, a finer k-mesh than the energies' moved an energy of adsorption by up to 0.03 eV (1.5%), a wider cell (where the site was the same) by 0.02 eV (0.8%), and more held layers by 0.02 eV (0.9%), where the percentages are of those energies' mean size. ", "method": "Plane-wave PAW DFT in our DFT code. rev-vdW-DF2 made the structures and vibrations, from starts that learned potentials proposed, and r²SCAN+rVV10, optB88-vdW and RPBE are single points on those structures. optB88-vdW is close kin to rev-vdW-DF2, so their agreement shows little. RPBE has no dispersion, so it binds large fragments too weakly, to the slab and to each other. A star marks what is adsorbed. Energies are electronic, with no zero-point energy unless they say so. PET-MAD ran with D3 dispersion. The slab is Mo64, with its lowest 32 atoms held, in a cell of 1.12 nm² by 25 Å, with a dipole correction. Its k-mesh is 2×2 shifted for structures and 3×3 for energies, which are extrapolated from a Gaussian smearing of 0.2 eV. Each energy had a search for lower electronic states. rev-vdW-DF2's also tested for a magnet, and the other methods have spin only where it found one. In a bond or a structure the slab's atoms are marked (s) and the layer's (l), and z is from the slab's highest atom under the layer alone. Atoms count as bonded within 1.22 times the sum of their covalent radii plus 0.1 Å, and hollows of different stacking aren't told apart. Wavenumbers are with the slab held still, so by the reduced mass the stretch of a bond to one of its atoms is too low, by up to about half where that atom is much the lighter. The layer is held still too, so the stretch of a heavy atom's bond to one of its light atoms can be several times too low. The layer serves as the surface. Its atoms stay near their places in the lowest arrangement found in which all touch the slab, and none of the slab's moves by over about 1.8 Å. Each energy is taken against that layer alone. Whatever the equation names is added to the whole layer. Whether such a layer would form, or last at a process's temperature, isn't tested here. Each reactant and product is at its lowest found, in a cell of its own with the whole layer.", "the_layer_alone_in_rev-vdW-DF2": {"copies_by_their_bonds": {"Si to 3 Mo": 14, "no bond to the slab": 2, "Si to 4 Mo": 2, "Si to 1 Mo": 1}, "contacts_of_bonding_length_between_copies": {"Si–Si": 34}}, "search": "The learned potential PET-MAD began 18 scans and 40 guesses with the bonds half made, and refined the lowest. DFT tried 2 of its lowest paths, and a lower one may exist. Moves between sites are taken to be faster than the step.", "known_errors": ["Against 15 barriers of small molecules on Ru, Rh, Ir and NiAl, derived from measurements (three are those of functionals that match molecular beams, one of them RPBE), the mean absolute error was 0.41 eV (46% of the mean size) in rev-vdW-DF2, 0.50 (55%) in r²SCAN+rVV10, 0.35 (39%) in optB88-vdW and 0.16 (18%) in RPBE. On average rev-vdW-DF2 put the 7 from the gas 0.56 eV (77%) too low, the 5 splittings on the surface 0.29 eV (31%) too low and the 3 recombinations 0.28 eV (22%) too high. In rev-vdW-DF2, 29 differences between them of over 0.2 eV (0.87 on average) were 58% off, and 86% had the right sign. So rev-vdW-DF2 missed our pass mark (0.2 eV and 25%, with differences under 50% off and 85% right in sign). RPBE met it. Trends between faces are barely tested. No measured case had a halogen, a precursor or a large ligand, or was on Mo or a silicide.", "In all 26 whole reactions that were checked against tabulated enthalpies (of metal halides, carbonyls and RuO₄), all four methods put the way from the gaseous precursor to the film too far uphill, by a mean 1.6 to 1.9 eV a molecule (47% to 57% of the mean size). Their spread doesn't show this error, and how it's shared among the steps is unknown.", "That check is of clean faces. Among spectators only two values were checked, water's binding among O on Ru and CO's barrier to burning among O on Rh (with 0.44 of a layer, against the measured 0.5), and the mean absolute error was 0.18 eV (20% of the mean size) in rev-vdW-DF2, 0.33 (37%) in r²SCAN+rVV10, 0.18 (21%) in optB88-vdW and 0.27 (30%) in RPBE. These are too few for a pass.", "A lower arrangement may exist. A fragment that is no step's reactant has seldom had such a start.", "Of 161 random states and tops on covered faces, a search twice as long from another seed found one lower by over 0.1 eV for 29 (18%), by 1.12 eV at most, and only a higher one for 25. It found one for 1 of the 2 that had none.", "In 14 random cases with no spin in the narrower cells, VASP's r²SCAN+rVV10 gave the saddles' heights over their two ends within 0.008 eV of this program's on average (1.0% of their mean size), and 0.04 eV at worst."], "outcome": "The top is a saddle that was converged on DFT's forces, with a negative curvature along its mode. DFT relaxations from its two sides gave the structures before and after it. Those could stop at 0.05 eV/Å, so either may be a shelf and no true minimum.", "top_above_the_reactants_eV": {"covered": {"rev-vdW-DF2": 0.65, "r²SCAN+rVV10": 0.88, "optB88-vdW": 0.76, "RPBE": 0.4, "range": "0.48 eV, 71% of their mean size (0.23 eV without RPBE)"}, "clean": {"rev-vdW-DF2": 0.65, "r²SCAN+rVV10": 0.64, "optB88-vdW": 0.62, "RPBE": 0.79}}, "top_above_the_products_eV": {"covered": {"rev-vdW-DF2": 1.2, "r²SCAN+rVV10": 1.48, "optB88-vdW": 1.14, "RPBE": 1.38, "range": "0.34 eV, 26% of their mean size (0.34 eV without RPBE)"}, "clean": {"rev-vdW-DF2": 0.57, "r²SCAN+rVV10": 0.64, "optB88-vdW": 0.56, "RPBE": 0.49}}, "reaction_energy_eV": {"covered": {"rev-vdW-DF2": -0.55, "r²SCAN+rVV10": -0.59, "optB88-vdW": -0.38, "RPBE": -0.98, "range": "0.60 eV, 96% of their mean size (0.21 eV without RPBE)", "signs": "agree"}, "clean": {"rev-vdW-DF2": 0.08, "r²SCAN+rVV10": 0.0, "optB88-vdW": 0.06, "RPBE": 0.3}}, "rise_of_the_top_from_the_clean_face_eV": {"rev-vdW-DF2": 2.15, "r²SCAN+rVV10": 2.51, "optB88-vdW": 2.11, "RPBE": 1.65, "range": "0.86 eV, 41% of their mean size (0.40 eV without RPBE)", "signs": "agree"}, "rates": {"about": "By transition-state theory, at kT/h over the highest in free energy of the top and the two sides, with no tunnelling, diffusion or count of equivalent paths. Where two fragments meet, a constant is per site, and is to be multiplied by both coverages. The adsorbate's atoms vibrate harmonically on a rigid slab, with imaginary modes and those under 50 cm⁻¹ raised to that, which understates the entropy of what is loosely bound. They leave out the layer's own vibrations and the entropy of its arrangements.", "°C": [200, 300, 400], "forward": {"rev-vdW-DF2_zero_point_change_to_the_top_eV": -0.03, "rev-vdW-DF2_prefactor_over_the_top_at_300_°C_per_s": "8.5e+12", "log10_rate_constant_per_s": {"rev-vdW-DF2": [6.3, 7.5, 8.3], "r²SCAN+rVV10": [3.8, 5.4, 6.6], "optB88-vdW": [5.1, 6.5, 7.5], "RPBE": [8.9, 9.7, 10.2], "range": [5.1, 4.3, 3.6], "range_without_RPBE": [2.5, 2.1, 1.7]}}, "backward": {"rev-vdW-DF2_zero_point_change_to_the_top_eV": -0.02, "rev-vdW-DF2_prefactor_over_the_top_at_300_°C_per_s": "2.2e+12", "log10_rate_constant_per_s": {"rev-vdW-DF2": [-0.2, 2.0, 3.6], "r²SCAN+rVV10": [-3.1, -0.4, 1.5], "optB88-vdW": [0.4, 2.5, 4.0], "RPBE": [-2.2, 0.4, 2.2], "range": [3.5, 2.9, 2.5], "range_without_RPBE": [3.5, 2.9, 2.5]}}}, "in_rev-vdW-DF2": {"apart": {"MoO2F*": "Mo to 4 Si; O to 2 Si (×2)", "MoO2*": "Mo to 4 Si; O to 1 Si", "F*": "F to 1 Si"}, "along_the_path": {"before": {"eV_against_the_top_on_the_structures_mesh": -0.25, "parting_Mo1–F2_Å": 1.91, "bonded": "Mo to 4 Si; O to 1 Si"}, "top": {"eV_against_the_top_on_the_structures_mesh": 0.0, "parting_Mo1–F2_Å": 2.05, "bonded": "Mo to 4 Si; O to 1 Si"}, "after": {"eV_against_the_top_on_the_structures_mesh": -1.23, "parting_Mo1–F2_Å": 5.09, "bonded": "Mo to 4 Si; F to 1 Si; O to 1 Si"}}, "at_the_top": {"bonds_to_the_slab_Å": {"Mo1–Si(l)": [2.54, 2.57, 2.72, 3.18], "O3–Si(l)": [1.69]}, "own_bonds_Å": {"Mo1–F2": 2.05, "Mo1–O3": 1.94, "Mo1–O4": 1.7}, "bader_charge_e": -1.03, "bader_charges_e": {"Mo1": 1.75, "F2": -0.71, "O3": -1.33, "O4": -0.74}, "work_function_eV": {"the_layer_alone": 4.85, "with_it": 5.25}, "wavenumbers_cm-1": "43i 96 102 147 168 213 233 256 347 485 589 919", "structure_Å": "Mo1 0.00 0.00 3.63; F2 -0.32 1.91 4.29; O3 1.59 -1.08 3.40; O4 -1.02 -0.59 4.86; Si(l) -0.79 -1.52 1.76; Si(l) 2.20 -1.49 1.88; Si(l) -1.27 0.97 1.62; Si(l) 1.29 1.49 1.76"}}, "doubts": ["Some of these results are doubtful; see the notes after them."], "notes_on_the_results": {"doubts": ["MoO2F* moves an atom of the slab or the layer by 1.05 Å, so it doesn't simply lie on the face as that was cut.", "In rev-vdW-DF2 1 of 5 starts of MoO2F* didn't stay as they were. The lowest of those moved an atom of the surface by 1.6 Å, 0.39 eV above the given state.", "In rev-vdW-DF2 1 of 5 starts of MoO2* on the clean face didn't stay as they were. The lowest of those became MoO* + O*, 0.16 eV above the given state, which may be short-lived."]}, "run_times": ["a search for a fragment's layers with the learned potential PET-MAD (89 atoms): 1,412 s on 16 vCPUs (AMD EPYC).", "anneals by molecular dynamics, and relaxations with a learned potential, and not DFT (83 atoms): 107 s on one shared H100.", "relaxations with a learned potential, and not DFT (83 atoms): 2 s on one shared H100.", "rev-vdW-DF2 relaxation of a slab in our DFT code, 5 runs (83 atoms): 49 to 77 s each on 16 vCPUs (AMD EPYC).", "rev-vdW-DF2 single point on a slab in our DFT code, with a search for lower electronic states, 4 runs (83 to 87 atoms): 28 to 1,250 s each on 16 vCPUs (AMD EPYC, Intel Xeon).", "a search for a fragment's poses with the learned potential PET-MAD (87 atoms): 568 s on 16 vCPUs (AMD EPYC).", "a search for a step's saddles with the learned potential PET-MAD (87 atoms): 989 s on 16 vCPUs (AMD EPYC).", "rev-vdW-DF2 search for a saddle and its ends in our DFT code, with the learned potential PET-MAD choosing the steps (87 atoms): 2,365 s on 16 vCPUs (Intel Xeon).", "r²SCAN+rVV10 single point on a slab in our DFT code, with a search for lower electronic states, 2 runs (83 to 87 atoms): 182 to 385 s each on 16 vCPUs (AMD EPYC, Intel Xeon).", "optB88-vdW single point on a slab in our DFT code, with a search for lower electronic states, 2 runs (83 to 87 atoms): 69 to 118 s each on 16 vCPUs (Intel Xeon).", "RPBE single point on a slab in our DFT code, with a search for lower electronic states, 2 runs (83 to 87 atoms): 44 to 54 s each on 16 vCPUs (AMD EPYC, Intel Xeon).", "rev-vdW-DF2 force constants of an adsorbate by finite differences in our DFT code (87 atoms): 537 s on 16 vCPUs (Intel Xeon)."]}